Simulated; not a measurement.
{"formula": "LaCoGa", "space_group": "C2/m", "property": "Bader charges", "method": {"name": "r²SCAN, with Bader's analysis of the density", "program": "our DFT code", "known_error": "In our tests on over 100 crystals, our DFT code's and VASP's mean charges of an element differed by 0.01 e in the median, and by about 0.3 e at most, in perchlorates, where our DFT code's match a calculation with all the electrons."}, "notes": ["A Bader charge is not an oxidation state: in a salt it's usually smaller, and in an alloy it also counts how the atoms share the space.", "Our own script averages the atoms' charges, and gives any maximum of the density on a bond between two like atoms of a non-metal or metalloid to those atoms.", "Electrons between the atoms, as in an electride, count as an atom's unless the density has a maximum there.", "The remaining notes are on the crystal's structure and ground state.", "r²SCAN puts the magnetic metals Cr, Fe and Co too low in energy beside many of their compounds, so one that has been made can seem unstable, most of all where that element is among its competing phases."], "caution": "The crystal's structure or ground state is in some doubt; see the notes after the results.", "structure": {"cell": {"a": 11.251, "b": 4.371, "c": 4.992, "beta": 102.22}, "sites": [["La", "4i", 0.1248, 0, 0.3194], ["Co", "4i", 0.1957, 0, 0.8866], ["Ga", "4i", 0.4038, 0, 0.1722]], "relaxed_in": "r²SCAN", "starting_structure": "a calculated one from the Alexandria database"}, "values": {"mean_charges_e": {"La": 1.22, "Co": -0.7, "Ga": -0.52}, "mean_basin_volumes_Å3": {"La": 22.6, "Co": 16.1, "Ga": 21.2}}, "ground_state": {"method": "r²SCAN", "program": "our DFT code", "energy_above_hull_meV_per_atom": 57, "magnetic_order": "antiferromagnetic", "kind_of_order_is_decided_in_this_method": false}, "notes_on_the_results": {"notes": ["The remaining notes are on the crystal's structure and ground state.", "Learned potentials relaxed some other structures of this formula and put them higher, and DFT didn't calculate them, so one may still be lower.", "The magnetic order is undecided, since the lowest states are too close to rank with confidence. DFT often gives a metal weak moments that the real one lacks, so this one's may not be real."]}, "run_times": {"this_property": ["Our DFT code, r²SCAN single point with Bader charges (12 atoms, 400 k-points, spin-polarised): 63 s on 16 vCPUs (AMD EPYC)."]}}